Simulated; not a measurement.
{"formula": "Ba6Ag2Al", "space_group": "Fmmm", "property": "one free layer's structure and bands, and the energy to peel it off the crystal", "method": {"name": "r²SCAN+rVV10", "program": "dft", "known_error": "Layers with moments or a Hubbard U are all but untested against measurement, and in our tests of r²SCAN+rVV10 on others its exfoliation energies lay within the wide scatter of measurements for three crystals and 35% under the one measurement for a fourth, and of gapless layers only graphene has been compared, whose work function it put 0.3 eV too low."}, "notes": ["The layer's values leave out spin–orbit coupling.", "The free layer keeps the order of spins that it has within the crystal, and no other was tried.", "r²SCAN can give a metal moments that the real one lacks, so the layer's may be false, and so may the bands that it has with them.", "The layer was relaxed with about 14 Å of vacuum between its images, keeping its symmetry, and wasn't tested for distortions or unstable vibrations. Its cell is converged to about 0.3% by its stress, with any steps made between relaxations in fixed cells.", "The space group and the ground state are the bulk crystal's, as are the sizes of the errors in the later notes, though their warnings about the method hold for the layer too."], "caution": "Some of these results are doubtful; see the notes after them.", "structure": {"free_layer": {"layer_group_in_its_standard_setting": "cmmm", "cell": {"a": 5.754, "b": 9.091, "gamma": 108.45}, "columns": ["element", "x", "y", "height_Å"], "atoms": [["Ba", 0.0, 0.0, -1.957], ["Ba", 0.3325, 0.6649, -1.926], ["Ba", 0.6675, 0.3351, -1.926], ["Ba", 0.3325, 0.6649, 1.926], ["Ba", 0.6675, 0.3351, 1.926], ["Ba", 0.0, 0.0, 1.957], ["Ag", 0.1625, 0.325, 0.0], ["Ag", 0.8375, 0.675, 0.0], ["Al", 0.5, 0.0, 0.0]], "relaxed_in": "r²SCAN+rVV10"}, "bulk_crystal": {"cell": {"a": 5.851, "b": 15.304, "c": 17.473}, "sites": [["Ba", "8h", 0, 0.371, 0], ["Ba", "16m", 0, 0.125, 0.1683], ["Ag", "8i", 0, 0, 0.3387], ["Al", "4a", 0, 0, 0]], "relaxed_in": "r²SCAN+rVV10", "starting_structure": "a calculated one from the Alexandria database"}}, "values": {"exfoliation_energy_meV_per_Å2": 43.3, "exfoliation_energy_meV_per_atom": 246, "layer_band_gap_eV": 0.0, "layer_states_at_fermi_level_per_eV_per_atom": 0.81, "layer_work_function_eV": 2.75, "layer_magnetic_order": "ferromagnetic", "layer_net_moment_μB_per_formula_unit": 2.22, "layer_thickness_between_outermost_nuclei_Å": 3.91, "layer_strain_when_freed_percent": {"least": -1.7, "greatest": -1.3}, "layer_spacing_in_the_crystal_Å": 7.65, "shortest_contact_between_layers_Å": 4.72}, "ground_state": {"method": "r²SCAN+rVV10", "program": "dft", "energy_above_hull_meV_per_atom": 17, "magnetic_order": "ferromagnetic", "kind_of_order_is_decided_in_this_method": false}, "notes_on_the_results": {"notes": ["Those differ slightly, which adds to the error of any difference between the runs, and can by itself fail a check.", "The shortest contact between the crystal's layers is Ba–Ba, which may be partly a chemical bond, unlike those in the van der Waals crystals of our tests.", "The remaining notes are on the crystal's structure and ground state.", "The magnetic order is undecided, since no order with opposed spins was tried. DFT often gives a metal weak moments that the real one lacks, so this one's may not be real."]}, "run_times": {"this_property": ["r²SCAN+rVV10 single point, 5 runs (9 atoms, 540 k-points, spin-polarised): 4.2 to 6.6 min each on 16 vCPUs (AMD EPYC), summing to 26 min.", "r²SCAN+rVV10 single point, 2 runs (9 atoms, 60 k-points, spin-polarised, cell with vacuum): 1.8 to 2.4 min each on 16 vCPUs (AMD EPYC).", "r²SCAN+rVV10 relaxation in a fixed cell, 6 runs (9 atoms, 60 k-points, spin-polarised, cell with vacuum): from 2.7 min to 4.9 min (both of those: 3 steps) on 16 vCPUs (AMD EPYC), summing to 25 min.", "r²SCAN+rVV10 single point with band energies (9 atoms, 60 k-points, bands at 82 k-points, spin-polarised, cell with vacuum): 2.6 min on 16 vCPUs (AMD EPYC).", "Together these used 15 vCPU-hours."]}}